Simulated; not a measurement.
{"formula": "ScHfFe2Al4", "space_group": "Pm", "property": "magnetic ground state among collinear orders", "method": {"name": "r²SCAN", "program": "dft", "known_error": "On metals of V to Ni other than oxides and halides in our tests, it told rightly whether a magnet has a net moment or is an antiferromagnet in 82 of 96, made strong magnets' net moments 14% too large on average, and gave moments to 13 of 22 that have no magnetic order. Its competing phases and elements may have used any of our builds. Put on one zero, their energies agreed within 0.13 meV per atom in nine of ten, but about one magnetic run in fifty ended in another state."}, "notes": ["The moments are spins alone, and a site's is that within a sphere whose radius is about 0.4 of its atom's shortest bond.", "A label such as Fe1 counts that element's sites, in the structure's order.", "The values with spin–orbit coupling rest on a further run, with no atom moved and the spins started along c. All the others leave it out.", "r²SCAN puts the magnetic metals Cr, Fe and Co too low in energy beside many of their compounds, so one that has been made can seem unstable, most of all where that element is among its competing phases.", "Plain r²SCAN's moments in the antiferromagnetic metals that we tested were about right where the measured ones are large, but 1 to 2 μB too high where those are about 2 μB or less. Plain r²SCAN also gives moments, small or large, to many metals that have no magnetic order."], "caution": "Some of these results are doubtful; see the notes after them.", "values": {"magnetic_order": "antiferromagnetic", "kind_of_order_is_decided_in_this_method": true, "net_moment_μB_per_formula_unit": 0.0, "site_moments_μB": {"Sc": [0.07, -0.07], "Hf": [0.06, -0.06], "Fe1": [2.26, -2.26], "Fe2": [2.16, -2.16]}, "with_spin_orbit": {"sizes_of_spin_moments_μB": {"Fe": {"from": 2.15, "to": 2.26}}}, "without_it_on_the_same_k_points": {"sizes_of_spin_moments_μB": {"Fe": 2.21}}, "list_of_orders_from_another_structure_or_filling": [{"order": "spins opposed in half of the Fe1–Fe2 pairs at 3.98 Å, all of the Fe2–Fe2 pairs at 4.05 Å, half of the Fe1–Fe2 pairs at 5.16 Å and half at 6.53 Å", "energy_meV_per_magnetic_atom": -4.5}, {"order": "the ground state's order (spins opposed in half of the Fe1–Fe2 pairs at 3.98 Å, all of the Fe2–Fe2 pairs at 4.05 Å, none of the Fe1–Fe2 pairs at 5.16 Å and all at 6.53 Å)", "energy_meV_per_magnetic_atom": -1.3}, {"order": "parallel spins", "energy_meV_per_magnetic_atom": 0}, {"order": "spins opposed in all of the Fe1–Fe2 pairs at 3.98 Å, none of the Fe2–Fe2 pairs at 4.05 Å, none of the Fe1–Fe2 pairs at 5.16 Å and none at 6.53 Å", "energy_meV_per_magnetic_atom": 41}]}, "structure": {"cell": {"a": 4.147, "b": 6.453, "c": 5.161, "beta": 111.1}, "sites": [["Sc", "1a", 0, 0, 0], ["Hf", "1b", 0.1317, 0.5, 0.296], ["Fe", "1a", 0.2415, 0, 0.5577], ["Fe", "1b", 0.8997, 0.5, 0.7369], ["Al", "2c", 0.4503, 0.3014, 0.871], ["Al", "2c", 0.6869, 0.1999, 0.4272]], "relaxed_in": "r²SCAN", "starting_structure": "a calculated one from the Open Quantum Materials Database"}, "ground_state": {"method": "r²SCAN", "program": "dft", "energy_above_hull_meV_per_atom": 101}, "notes_on_the_results": {"notes": ["By their coarse meshes of k-points, the list's energies can be several meV off.", "The runs in the list of orders had another structure, spin state or filling of the orbitals than the ground state, so their energies don't measure the coupling of its spins.", "The crystal's relaxation began in space group Amm2 with 8 atoms in the primitive cell, and didn't keep that symmetry.", "Spins are parallel out to 3.77 Å, and opposed in all of the Fe1–Fe2 pairs at 4.11 Å and in all of the Fe1–Fe1 pairs at 4.15 Å. The spins form alternating (102) layers, 1.8 Å apart.", "This is the lowest state found from 18 collinear starts. The list's distances and energies, per Fe, are from rougher runs with fewer k-points, on the structure to which parallel spins first relaxed. With the two compared states relaxed and with the full k-points, this state lies 41 meV per Fe below parallel spins. The order that is lowest in the list was relaxed too, and ended clearly higher. The list leaves out further states, from +3.2 up.", "This order ends lower than in the list, after a relaxation that strains the crystal by up to 3.8% and shifts atoms by up to 0.15 Å.", "Parallel spins gain 36 meV per Fe by a distortion that changes the crystal's symmetry, to which an opposed order led, and the comparison allows for that."]}}